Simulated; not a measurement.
{"series": "Kinks in the step along [010] on TiN(100)", "what_changes": "the kinks' spacing", "about": "These values are gathered from the members' own records, and the series may have further members that aren't given here. A pair of members is compared in the methods that have both. The methods disagree on it if two put it in opposite orders, each by more than any stated margin, and it's otherwise too close to tell if one is within that margin. Signs are counted likewise. A percentage is null where the mean size is within the margin. Agreement between methods doesn't show that they're right.", "quantities": [{"quantity": "the kink's energy, in meV", "methods_and_checks": ["Single points in VASP on PBEsol's structures, each stretched to the method's own bulk lattice, at 0 K and with no reconstruction. The slabs are about 12.5 Å thick, with 0.3 eV of smearing. The method missed our check against ten measured kink energies: r²SCAN+rVV10 was within about 35% on Cu, Ag and Ni, up to 53% high on Pt, and far off on Pb. It was far off on TiN too, in a comparison that isn't like for like."], "members": [{"member": "6.3 Å", "note": "The single points leave forces of up to 0.35 eV/Å in r²SCAN+rVV10 and 0.38 eV/Å in RPBE, so relaxing further in those methods would change the energy more than usual. In r²SCAN+rVV10, spin lowers a thinner kinked slab by 60 meV for each kink, so that method's values, which are without spin, aren't of its lowest state. The other methods weren't tried with spin.", "r²SCAN+rVV10": 474.0, "PBEsol": 566.0, "RPBE": 459.0, "LDA": 614.0}, {"member": "10.5 Å", "note": "The single points leave forces of up to 0.36 eV/Å in r²SCAN+rVV10 and 0.36 eV/Å in RPBE, so relaxing further in those methods would change the energy more than usual. In r²SCAN+rVV10, spin lowers a thinner kinked slab by 65 meV for each kink, so that method's values, which are without spin, aren't of its lowest state. The other methods weren't tried with spin.", "r²SCAN+rVV10": 460.0, "PBEsol": 550.0, "RPBE": 440.0, "LDA": 599.0}], "agreement": {"margin": 15.0, "all methods": {"on_each_member's_sign": {"agree": 2, "disagree": 0}, "on_each_pair's_order": {"agree": 0, "disagree": 0, "too_close_to_tell": 1}}, "PBEsol against r²SCAN+rVV10": {"on_each_member's_sign": {"agree": 2, "disagree": 0}, "on_each_pair's_order": {"agree": 0, "disagree": 0, "too_close_to_tell": 1}, "mean_difference": 91.0, "mean_absolute_difference_as_percent_of_the_mean_size": 19.5, "mean_absolute_difference_in_changes_between_members_as_percent_of_their_mean_size": null}, "RPBE against r²SCAN+rVV10": {"on_each_member's_sign": {"agree": 2, "disagree": 0}, "on_each_pair's_order": {"agree": 0, "disagree": 0, "too_close_to_tell": 1}, "mean_difference": -17.5, "mean_absolute_difference_as_percent_of_the_mean_size": 3.7, "mean_absolute_difference_in_changes_between_members_as_percent_of_their_mean_size": null}, "LDA against r²SCAN+rVV10": {"on_each_member's_sign": {"agree": 2, "disagree": 0}, "on_each_pair's_order": {"agree": 0, "disagree": 0, "too_close_to_tell": 1}, "mean_difference": 140.0, "mean_absolute_difference_as_percent_of_the_mean_size": 29.9, "mean_absolute_difference_in_changes_between_members_as_percent_of_their_mean_size": null}}}]}